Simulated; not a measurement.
{"formula": "Ba9Y2Si6O24", "space_group": "R-3", "property": "large polarons", "method": {"name": "r²SCAN, by Fröhlich's model and Feynman's solution of it, from the band masses, the Born charges and the vibrations at Γ", "program": "dft", "known_error": "In our tests on six simple semiconductors and halides, the electrons' coupling lay within 20% of the value that follows from measurements in five (listed by Devreese, arXiv:cond-mat/0004497) and was half of it in CuCl (whose measured phonon we took from memory), and holes, edges of d or f bands and compounds of Pb, Bi or Po weren't tested."}, "notes": ["Masses are in electron masses, at the polar phonons' energy from each band edge, and α is the Fröhlich coupling. The model leaves out short-range forces, which can trap a carrier whatever its α.", "Here k is in the reciprocal vectors of the cell that is given.", "The remaining notes are on the crystal's structure and ground state.", "The gap in r²SCAN is typically 20 to 30% too narrow, by our tests."], "structure": {"cell": {"a": 10.039, "c": 22.222}, "sites": [["Ba", "3a", 0, 0, 0], ["Ba", "6c", 0, 0, 0.3374], ["Ba", "18f", 0.0034, 0.3061, 0.5575], ["Y", "6c", 0, 0, 0.1642], ["Si", "18f", 0.0049, 0.3531, 0.4067], ["O", "18f", 0.0032, 0.1952, 0.4254], ["O", "18f", 0.0073, 0.1823, 0.7778], ["O", "18f", 0.0069, 0.8275, 0.8987], ["O", "18f", 0.0253, 0.3974, 0.3366]], "relaxed_in": "r²SCAN", "starting_structure": "a calculated one from the Materials Project"}, "values": {"electron_frohlich_coupling": 3.74, "electron_polaron_binding_meV": 155, "electron_polaron_mass_m_e": 1.2, "hole_frohlich_coupling": 19.2, "hole_polaron_binding_meV": null, "hole_polaron_mass_m_e": null, "mean_longitudinal_polar_phonon_meV": 39}, "ground_state": {"method": "r²SCAN", "program": "dft", "energy_above_hull_meV_per_atom": 5, "magnetic_order": "none"}, "notes_on_the_results": {"notes": ["ε∞ is 3.26 and ε₀ is 20.2, and 1/ε∞ − 1/ε₀, as a mean over directions, is 0.256. The longitudinal polar modes that screen most lie between 15 and 119 meV. One mean stands for them only roughly.", "Electrons, at Γ: the conductivity mass is 0.51, and α uses ⟨√m⟩² = 0.51. Summed over the polar modes, α is 3.74, and with a mean phonon of 39 meV the length √(ħ/2mω) is 13.8 Å. The polaron is bound by 155 meV, and its mass is 1.2.", "Holes, at the zone-boundary point k = (0, 0.5, 1): the conductivity mass is 5.9, and α uses ⟨√m⟩² = 13, over 2 bands. Summed over the polar modes, α is 19.16, and with a mean phonon of 39 meV the length √(ħ/2mω) is 2.7 Å. The polaron is bound by 1630 meV, and its mass is 23000. With the band's anisotropy, the coupling is taken to add to the polaron's mass as α = 21.64 would in a round band. The bands' mixing, which is left out, would make the polaron heavier. By direction and band, the masses run from about 2.1 to 270 or more, so one mass stands for them only roughly. The polaron's binding and mass count as no value, since so strongly coupled a carrier may well trap itself and hop, which a large polaron's model doesn't describe."]}, "run_times": {"this_property": ["r²SCAN DFPT Γ-point phonons, permittivity and Born charges with their ground state (41 atoms, 16 k-points, further k-points of its own for the field's response): 2.4 min on 16 vCPUs (Intel Xeon).", "r²SCAN single point with band energies, 2 runs (41 atoms, 16 k-points): 71 s (bands at 77 k-points) and 2.5 min (bands at 189 k-points) on 16 vCPUs (Intel Xeon).", "Together these used 97 vCPU-minutes."]}}